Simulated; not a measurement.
{"formula": "V5Te8", "space_group": "C2/m", "property": "Bader charges", "method": {"name": "r²SCAN+rVV10, with Bader's analysis of the density", "program": "our DFT code", "known_error": "In our tests on over 100 crystals, our DFT code's and VASP's mean charges of an element differed by 0.01 e in the median, and by about 0.3 e at most, in perchlorates, where our DFT code's match a calculation with all the electrons."}, "notes": ["Sites are numbered by element in the order of the structure's list, and are given only where an element's atoms differ by 0.05 e or more.", "A Bader charge is not an oxidation state: in a salt it's usually smaller, and in an alloy it also counts how the atoms share the space.", "Our own script averages the atoms' charges, and gives any maximum of the density on a bond between two like atoms of a non-metal or metalloid to those atoms.", "Electrons between the atoms, as in an electride, count as an atom's unless the density has a maximum there.", "The values leave out spin–orbit coupling.", "The remaining notes are on the crystal's structure and ground state.", "r²SCAN+rVV10 can give a metal moments that are too large, or that the real one lacks, and can choose the wrong order.", "r²SCAN's large moments on V made several metals' volumes over 5% too large in our tests."], "caution": "The crystal's structure or ground state is in some doubt; see the notes after the results.", "values": {"mean_charges_e": {"V": 1.14, "Te": -0.71}, "charges_of_unlike_sites_e": {"Te1": -0.7, "Te2": -0.68, "Te3": -0.73}, "mean_basin_volumes_Å3": {"V": 11.8, "Te": 32.9}}, "structure": {"cell": {"a": 12.463, "b": 7.867, "c": 8.974, "beta": 132.85}, "sites": [["V", "2a", 0, 0, 0], ["V", "4h", 0, 0.2853, 0.5], ["V", "4i", 0.2846, 0, 0.0478], ["Te", "4i", 0.0138, 0, 0.3199], ["Te", "4i", 0.4281, 0, 0.6533], ["Te", "8j", 0.2074, 0.2518, 0.1662]], "relaxed_in": "r²SCAN+rVV10", "starting_structure": "a calculated one from the Materials Project"}, "ground_state": {"method": "r²SCAN+rVV10", "program": "our DFT code", "energy_above_hull_meV_per_atom": 17, "magnetic_order": "ferromagnetic"}, "notes_on_the_results": {"notes": ["The remaining notes are on the crystal's structure and ground state.", "Learned potentials relaxed some other structures of this formula and put them higher, and DFT didn't calculate them, so one may still be lower."]}, "run_times": {"this_property": ["Our DFT code, r²SCAN+rVV10 single point with Bader charges (13 atoms, 288 k-points, spin-polarised): 55 s on 16 vCPUs (AMD EPYC)."]}}